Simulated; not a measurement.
{"formula": "Mn3TiO8", "space_group": "R-3m", "property": "band gap", "method": {"name": "HSE06, without phonons or spin–orbit coupling", "program": "dft", "known_error": "In our tests on 44 magnetic insulators of 3d metals, HSE06 missed the measured gap, mostly an edge of absorption, by 0.7 eV on average, and was usually too wide."}, "notes": ["Whether the gap is direct is judged in the zone of the magnetic cell, which is twice as large as the crystal's primitive cell and folds its bands.", "Excitations within a partly filled d shell can absorb light far below this gap.", "The remaining notes are on the crystal's structure and ground state.", "r²SCAN+U+rVV10 can choose the wrong magnetic order, or give one to a crystal that really has none."], "values": {"band_gap_eV": 3.23, "gap_type": "indirect", "least_direct_gap_eV": 3.31, "sizes_of_the_largest_moments_within_atomic_spheres_μB": {"Mn": 2.69}}, "structure": {"cell": {"a": 5.793, "c": 13.223}, "sites": [["Mn", "9d", 0.5, 0, 0.5], ["Ti", "3b", 0, 0, 0.5], ["O", "6c", 0, 0, 0.2382], ["O", "18h", 0.1626, 0.8374, 0.0952]], "relaxed_in": "r²SCAN+U+rVV10 (U = 1.7 eV on Mn and 1.4 eV on Ti)", "starting_structure": "a calculated one from the Alexandria database"}, "ground_state": {"method": "r²SCAN+U+rVV10", "program": "dft", "energy_above_hull_meV_per_atom": 122, "band_gap_eV": 2.18, "magnetic_order": "antiferromagnetic"}, "notes_on_the_results": {"notes": ["The remaining notes are on the crystal's structure and ground state.", "Another structure of this formula, one from the Materials Project in space group P6_3mc, lies 62 meV per atom below the crystal."]}, "run_times": {"this_property": ["HSE06 single point with band energies (24 atoms, 36 k-points, bands at 5 k-points, spin-polarised): 94 s on 16 vCPUs (AMD EPYC)."]}}